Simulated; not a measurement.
{"formula": "HfIrAl2", "space_group": "Cmcm", "property": "optical response and colour of a metal", "method": {"name": "r²SCAN", "program": "dft", "known_error": "In our tests on 21 metals, its reflectance near 633 nm missed the measured one by 4 percentage points in the median, but by 19 to 28 in copper, TiN and AuAl₂, and in an earlier test by 38 in VN."}, "notes": ["The spectrum is that of independent particles, without local fields or spin–orbit coupling. The free electrons' damping isn't calculated, but taken as 0.1 eV. The transitions between bands are smeared by 0.1 eV, and their lifetimes, which would smooth peaks and dips, are left out.", "A reflectance is a flat surface's at normal incidence, and the colour is that of its mirror reflection in daylight. They and ε are means over polarisations. The film is free-standing and has that mean ε, and the sunlight is AM1.5G. The sphere is far smaller than the wavelength, and a value for a range is a mean over photon energy.", "The lowest plasmon is taken as the first energy at which ε₁ rises through zero with an ε₂ under 2, or under 5 if that zero is sharp. The strongest peak of energy loss can lie far higher. Over 8 eV ε₁ often grazes zero, so the plasmon can be many eV wide, and another zero could have counted. Its energy hasn't been tested against measurement."], "values": {"unscreened_plasma_energy_of_free_electrons_eV": 4.25, "least_unscreened_plasma_energy_over_polarisations_eV": 2.94, "polarisation_of_plasmon_and_onset": "along a", "lowest_plasmon_eV": 19.0, "interband_onset_eV": null, "reflectance_percent": {"450 nm": 47, "550 nm": 53, "633 nm": 55, "650 nm": 56}, "permittivity_at_633_nm": {"ε1": -1.5, "ε2": 20}, "interband_ε2": {"0.5 eV": 30, "0.75 eV": 27, "1 eV": 29, "1.25 eV": 33, "1.5 eV": 30, "2 eV": 19, "3 eV": 12, "5 eV": 9.2}, "plasmonic_quality_−ε1/ε2_at_633_nm": 0.08, "colour_CIELAB": {"L*": 78, "a*": -1, "b*": 6, "C*": 6}, "sunlight_absorbed_by_an_opaque_piece_percent": 43, "daylight_through_a_10_nm_film_percent": 25, "width_of_hyperbolic_range_eV": 0.0, "absorption_of_a_small_sphere_in_water_um2_per_um3": {"400 to 700 nm": 17, "700 to 1350 nm": 4.6}, "mean_interband_ε2_from_800_to_2500_nm": 30}, "structure": {"cell": {"a": 4.134, "b": 9.599, "c": 6.759}, "sites": [["Hf", "4c", 0, 0.0743, 0.25], ["Ir", "4c", 0, 0.79, 0.25], ["Al", "8f", 0, 0.3608, 0.0514]], "relaxed_in": "r²SCAN", "starting_structure": "a calculated one from the Alexandria database"}, "ground_state": {"method": "r²SCAN", "program": "dft", "energy_above_hull_meV_per_atom": 73, "magnetic_order": "none"}, "notes_on_the_results": {"notes": ["The free electrons' plasma energy is 4.25 eV (5.4 along a, 4.0 along b and 2.9 along c). The plasmon is given for light polarised along a, where the crystal conducts best. That polarisation's ε₁ first rises through zero at 2.64 eV, but with an ε₂ of 8.9 that is too damped to count as a plasmon. The lowest zero that is sharp, or has little loss, is the plasmon at 19.00 eV.", "Up to 8 eV, the mean ε₂ of the transitions between bands has a local peak of 33 at 1.3 eV. For light polarised along a, the ε₂ of the transitions between bands is already over 1 at 0.3 eV, the lowest energy that is looked at, so no onset is given. A clear window, in which it stays under 1 just above the plasmon, is looked for only where the plasmon lies under 5 eV.", "At 633 nm, by axis, ε is −2.3 + 14i along a, 1.5 + 25i along b and −3.8 + 21i along c. Depending on the polarisation, it reflects 51% along a, 56% along b and 58% along c, a contrast of 7 points.", "The absorption of a small sphere of it in water has no strong, clear peak between 0.5 and 5 eV, but rises to 47 μm² per μm³ by 5 eV. The sphere's plasmon needs ε₁ near −3.5 and a small ε₂.", "From 5.10 eV to 6.87 eV, ε₁ is negative for one polarisation and positive for another, and that is the widest of several such stretches. But to count as hyperbolic it has to be larger in size than ε₂ in both, and no such range is 0.05 eV wide. Within that stretch it comes nearest at 6.06 eV, where ε is 0.42 + 11i along a, 1.8 + 8.1i along b and −1.9 + 8.7i along c."]}, "run_times": {"this_property": ["r²SCAN single point with independent-particle optics (8 atoms, 540 k-points, 270-point k-mesh for the optics, 111 bands, k·p interpolation between the k-points): 2.0 min on 4 vCPUs (Intel Xeon)."]}}